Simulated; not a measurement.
{"formula": "K2HF", "space_group": "R-3m", "property": "effective masses", "method": {"name": "r²SCAN without spin–orbit coupling or phonons, as the bare bands' conductivity masses, averaged over each edge's carriers at 300 K", "program": "The DFT code and BoltzTraP2 26.3.1", "known_error": "We have no test on bands as narrow as its holes', whose masses depend strongly on the functional, and whose real carriers often hop as small polarons, while in our tests the electrons' masses of 12 semiconductors were 8% off HSE06's."}, "notes": ["A carrier's mass is the harmonic mean over directions.", "The distance to the next band is the least at one k-point, among the states within 0.1 eV of the edge.", "Values are capped at 50 mₑ. A heavier mass is only rough, and the interpolation's noise can make it far too light.", "Coordinates of k are in the reciprocal axes of the conventional cell.", "The remaining notes are on the crystal's structure and ground state.", "The gap in r²SCAN is typically 20 to 30% too narrow, by our tests."], "values": {"electron_mass_mₑ": 0.59, "electron_masses_by_direction_mₑ": {"in the ab plane": 0.63, "along c": 0.51}, "electron_density_of_states_mass_mₑ": 0.58, "effective_density_of_conduction_states_at_300_K_per_cm3": 1.1e+19, "conduction_bottom_at": "zone-boundary point k = (0, 0, 1.5)", "distance_to_the_next_conduction_band_eV": 2.9, "hole_mass_mₑ": 4.7, "hole_masses_by_direction_mₑ": {"in the ab plane": 3.2, "along c": "over 50"}, "hole_density_of_states_mass_mₑ": 13, "effective_density_of_valence_states_at_300_K_per_cm3": 1.1e+21, "valence_top_at": "near k = (0.33, 0.33, 0)", "distance_to_the_next_valence_band_eV": "over 3"}, "structure": {"cell": {"a": 3.861, "c": 18.922}, "sites": [["K", "6c", 0, 0, 0.2459], ["H", "3a", 0, 0, 0], ["F", "3b", 0, 0, 0.5]], "relaxed_in": "r²SCAN", "starting_structure": "a calculated one from the Alexandria database"}, "ground_state": {"method": "r²SCAN", "program": "dft", "energy_above_hull_meV_per_atom": 5, "magnetic_order": "none"}, "notes_on_the_results": {"notes": ["Holes, whose edge lies at a point near k = (0.33, 0.33, 0): 3.16 mₑ in the ab plane and 640 along c, with a harmonic mean of 4.72. Their density-of-states mass, with all bands and valleys, is 12.5 mₑ. At the edge's own wavevector, the next band lies 3.18 eV lower. Among the states within 0.1 eV of the edge, that vertical distance falls to about 3.09 eV."]}, "run_times": {"this_property": ["r²SCAN single point with band energies, 6 runs (4 atoms, 108 k-points): from 3 s (bands at 1 k-point) to 8 s (bands at 280 k-points) on 4 vCPUs (Intel Xeon), summing to 37 s.", "BoltzTraP2, band interpolation and Boltzmann transport (4 atoms, 2 bands, 378 irreducible k-points): 5 s on 4 vCPUs (AMD EPYC).", "Together these used 2.8 vCPU-minutes."]}}